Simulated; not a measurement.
{"formula": "AgTaO3", "space_group": "R3c", "property": "relaxed structure and ground state", "method": {"name": "PBE+D3", "program": "dft", "in_general": "The crystal is relaxed with density functional theory in a plane-wave PAW code, using PBE+D3, with spin. That is PBE, a GGA functional, with the D3(BJ) correction for dispersion forces. DFT starts from a learned potential's guess (PET-MAD or PET-OMat) where that lies near the starting structure, and from the starting structure too where the guess goes far. A few collinear magnetic orders are tried wherever a moment survives, and the relaxation keeps the starting symmetry unless such an order lowers it. All this is at 0 K, for perfectly ordered crystals, without zero-point energy, spin–orbit coupling or a Hubbard U."}, "structure": {"cell": {"a": 5.527, "c": 13.84}, "sites": [["Ag", "6a", 0, 0, 0], ["Ta", "6a", 0, 0, 0.2514], ["O", "18b", -0.0007, 0.4378, 0.4987]], "relaxed_in": "PBE+D3", "starting_structure": "a measured one from the Crystallography Open Database", "before_relaxation": {"space_group": "R3c", "cell": {"a": 5.528, "c": 13.716}, "sites": [["Ag", "6a", 0, 0, 0], ["Ta", "6a", 0, 0, 0.2492], ["O", "18b", 0.0097, 0.4499, 0.4982]]}}, "values": {"volume_Å3_per_atom": 12.21, "density_g_per_cm3": 9.16, "formation_energy_eV_per_atom": -1.994, "band_gap_eV": 1.94, "least_direct_gap_eV": 2.03, "magnetic_order": "none"}, "measured": ["Measured at an unlisted temperature: a = 5.528 Å and c = 13.716 Å (Zeitschrift für Kristallographie 177, 53, 1986; COD 8103400). The relaxed volume is 0.9% larger. In the measured cell, the relaxed fractional coordinates put every atom within 0.07 Å of its measured place."], "notes_on_the_results": {"notes": ["Relaxed AgTaO₃: space group R3c, which is within 0.1 Å of space group R-3c, 10 atoms in the primitive cell, 12.21 Å³ per atom, 9.16 g/cm³", "Neighbours: Ag has 9 O (3 at 2.42, 3 at 2.81 and 3 at 2.84 Å) [3 more O at 3.11 Å]. Ta has 6 O (3 at 1.98 and 3 at 2.02 Å) [TaO₆ octahedron]. O has 2 Ta at 1.98 and 2.02 Å (160° apart) and 3 Ag (1 at 2.42, 1 at 2.81 and 1 at 2.84 Å). The shortest Ag–Ta distance is 3.39 Å, Ag–Ag 3.94 Å and Ta–Ta 3.94 Å.", "Formation energy: −1.994 eV per atom, from fcc Ag (space group Fm-3m), bcc Ta (space group Im-3m) and O₂ molecules.", "Magnetism: no moments survive from a start with parallel spins.", "Band gap (PBE+D3): 1.94 eV, indirect, from a point near k = (0.53, 0, 0.11) to the zone-boundary point k = (0, 0.5, 1). The least direct gap is 2.03 eV, at the zone-boundary point k = (0, 0.5, 1). Here k is in the reciprocal axes of the conventional cell."]}, "run_times": {"this_calculation": ["PBE+D3 single point (10 atoms, 4×4×4 k-mesh, spin-polarised): 4 s on 4 vCPUs (AMD EPYC).", "PBE+D3 relaxation, 2 runs (10 atoms): 7 s (7×7×7 k-mesh, 2 steps) and 12 s (4×4×4 k-mesh, 14 steps) on 4 vCPUs (AMD EPYC).", "PBE+D3 single point with band energies, 2 runs (10 atoms, 4×4×4 k-mesh): 5 s (bands at 18 k-points) and 7 s (bands at 62 k-points) on 4 vCPUs (AMD EPYC).", "s-dftd3, D3 dispersion energies at several volumes (10 atoms): 1 s on 4 vCPUs (AMD EPYC).", "Together these used 2.4 vCPU-minutes."]}}